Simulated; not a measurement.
{"pair": "K–K", "atomic_numbers": [19, 19], "series": ["Short-range repulsion between K and another atom", "Short-range repulsion between two atoms of one element"], "about": "The energy of two neutral atoms as they're pushed together, over that of the separate atoms in the same method. It sets how an ion scatters and slows in plasma etching, sputtering and implantation. Each value is that of the lowest electronic state found with the nuclei at rest. A real collision can be too fast to stay in that state, and can eject electrons, and in a solid the neighbours change the last few eV.", "method": "All-electron calculations in PySCF, spin-unrestricted, with scalar relativity (spin-free X2C), Gaussian nuclei, density fitting and no spin–orbit coupling. The basis is Dyall's uncontracted all-electron triple-zeta one, to which we added even-tempered diffuse functions, and d and f functions in its gaps. It has no counterpoise correction. Of the functionals, r²SCAN is the main one, and only ωB97M-V has a term for dispersion.", "search": "At each distance r²SCAN searched the spins and the numbers of filled σ, π, δ and φ orbitals, in the like double-zeta basis, with real orbitals and the symmetry C2v. It moved one electron at a time, tried the neighbouring distances' configurations and orbitals, and tried opposite spins on the two atoms. The other methods ranked up to twelve of its configurations within 2 eV of its lowest, in that basis. Its own lowest few and each of theirs were then run in the triple-zeta basis, where each method gives its lowest. They all start from r²SCAN's orbitals, so they can miss a state that it puts higher or lacks, as where Hartree–Fock would part the two spins further, or slide into another of the same symmetry. No solution's stability was tested, so one may be a saddle point, and too high. For each free atom, up to eight within 2 eV were run in every method. A d-block atom was also run from every high-spin filling of its s and d orbitals, and of their hybrids. Under about 100 eV, Hartree–Fock then made a like search of its own for the pair, and gives the lower of its two results. MP2 and CCSD(T) weren't run on that search's states.", "correlated_methods": "CCSD(T) is unrestricted MP2 in the triple-zeta basis, plus the difference between CCSD(T) and MP2 in the double-zeta one, without its highest empty orbitals. For the pair it's the lowest over the configurations that are lowest in r²SCAN, ωB97M-V or MP2. A run with an amplitude over 0.6 has broken down, and isn't counted, for the pair or for an atom. CCSD(T) also needs the same Hartree–Fock determinant in both bases. So under 100 eV it isn't given where a jump in the difference between their MP2 correlation energies suggests otherwise, as at about 0.2% of points. MP2 and CCSD(T) correlate the outer 34 of the 38 electrons, and are given only at distances where a gap still lies between those and the rest. In MP2 tests of four heavy pairs that freeze shallow shells, that raised the repulsion by up to 4% at 20 to 110 eV, and by up to 16% at a few eV.", "formulas": "ZBL, Kr–C and Molière aren't calculations of this pair. They're the general screened Coulomb formulas that simulators of sputtering and implantation use, with the last two on Firsov's screening length, as in SDTrimSP's manual (Mutzke et al., report IPP 2019-02).", "numerical_checks": "A sample of 89 pairs was searched again, about twice as widely. Atoms with open d shells are the hardest to search, and there is one such atom in 39 of those pairs, and two in 14. Of the sample's 1845 distances, the second search was over 0.05 eV lower at 5 (at worst by 0.08 eV, for Mg–La at 2.2 Å, or 4% of its energy of 2.11 eV), and the first at 4 (at worst by 0.12 eV, for Br–Zr at 2 Å, or 7.1% of its energy of -1.67 eV). At 24 test geometries of 12 pairs, a much finer grid, exact integrals on the same density, and dropping fewer nearly dependent functions each moved r²SCAN's repulsion by at most 0.004 eV, and at most 0.7%.", "lab_check": "This sort of pair hasn't been checked against measurements, which we have only for pairs of noble gases. Pairs of noble gases missed our check against 26 curves of 14 pairs, which were fitted to the scattering of fast beams between 1954 and 1974, and mostly come from one review (Leonas, Sov. Phys. Usp. 15, 266 (1973)). At the middles of those curves, from 0.4 to 78 eV, r²SCAN's closest approach is off by a mean 5.4% (the mark was 5%, the signed mean is +3.7% and the worst 13%), CCSD(T)'s by 5.4% and the ZBL formula's by 9.7%. In its changes between pairs, of a mean 0.61 Å, r²SCAN is off by 21% (the mark was a third), with the right sign in 219 of the 222 over 0.1 Å.", "free_atoms_in_r²SCAN": {"K": {"spin": 1, "highest_filled_level_eV": -2.59}}, "energies_eV": [{"distance_Å": 0.2, "r²SCAN": 7125.1, "LDA": 7108.5, "PBE0": 7123.0, "ωB97M-V": 7128.0, "Hartree–Fock": 7134.5, "MP2": 7126.9, "CCSD(T)": 7128.0, "ZBL": 6963.9, "Kr–C": 7167.6, "Molière": 6920.6}, {"distance_Å": 0.25, "r²SCAN": 4584.3, "LDA": 4568.1, "PBE0": 4581.8, "ωB97M-V": 4586.1, "Hartree–Fock": 4594.1, "MP2": 4585.5, "CCSD(T)": 4586.3, "ZBL": 4351.9, "Kr–C": 4545.3, "Molière": 4453.1}, {"distance_Å": 0.3, "r²SCAN": 3086.3, "LDA": 3073.3, "PBE0": 3085.2, "ωB97M-V": 3088.6, "Hartree–Fock": 3098.0, "MP2": 3089.4, "CCSD(T)": 3090.6, "ZBL": 2874.5, "Kr–C": 3048.2, "Molière": 3055.7}, {"distance_Å": 0.35, "r²SCAN": 2119.7, "LDA": 2109.0, "PBE0": 2118.9, "ωB97M-V": 2121.4, "Hartree–Fock": 2129.1, "MP2": 2121.0, "CCSD(T)": 2122.3, "ZBL": 1977.9, "Kr–C": 2126.3, "Molière": 2195.0}, {"distance_Å": 0.4, "r²SCAN": 1509.3, "LDA": 1500.6, "PBE0": 1509.0, "ωB97M-V": 1511.1, "Hartree–Fock": 1518.0, "MP2": 1510.1, "CCSD(T)": 1511.3, "ZBL": 1405.1, "Kr–C": 1527.8, "Molière": 1630.2}, {"distance_Å": 0.45, "r²SCAN": 1112.1, "LDA": 1104.7, "PBE0": 1112.1, "ωB97M-V": 1114.0, "Hartree–Fock": 1120.7, "MP2": 1112.6, "CCSD(T)": 1113.8, "ZBL": 1024.3, "Kr–C": 1123.6, "Molière": 1241.1}, {"distance_Å": 0.5, "r²SCAN": 841.9, "LDA": 835.2, "PBE0": 841.9, "ωB97M-V": 843.8, "Hartree–Fock": 849.6, "MP2": 843.2, "CCSD(T)": 843.9, "ZBL": 762.8, "Kr–C": 842.4, "Molière": 962.7}, {"distance_Å": 0.6, "r²SCAN": 516.7, "LDA": 511.2, "PBE0": 516.7, "ωB97M-V": 518.5, "Hartree–Fock": 523.9, "MP2": 518.4, "CCSD(T)": 518.9, "ZBL": 444.9, "Kr–C": 496.0, "Molière": 602.8}, {"distance_Å": 0.7, "r²SCAN": 338.2, "LDA": 333.0, "PBE0": 338.5, "ωB97M-V": 339.8, "Hartree–Fock": 346.4, "MP2": 338.3, "CCSD(T)": 339.8, "ZBL": 273.3, "Kr–C": 306.7, "Molière": 391.3}, {"distance_Å": 0.8, "r²SCAN": 218.6, "LDA": 214.7, "PBE0": 218.6, "ωB97M-V": 219.8, "Hartree–Fock": 225.1, "MP2": 219.9, "CCSD(T)": 220.4, "ZBL": 174.4, "Kr–C": 196.9, "Molière": 260.3}, {"distance_Å": 0.9, "r²SCAN": 141.7, "LDA": 138.3, "PBE0": 142.0, "ωB97M-V": 143.2, "Hartree–Fock": 148.4, "MP2": 142.9, "CCSD(T)": 143.7, "ZBL": 114.7, "Kr–C": 130.2, "Molière": 176.2}, {"distance_Å": 1.0, "r²SCAN": 96.05, "LDA": 92.89, "PBE0": 96.39, "ωB97M-V": 97.14, "Hartree–Fock": 102.1, "MP2": 97.12, "CCSD(T)": 97.84, "ZBL": 77.19, "Kr–C": 88.18, "Molière": 120.8}, {"distance_Å": 1.1, "r²SCAN": 69.44, "LDA": 66.51, "PBE0": 69.64, "ωB97M-V": 70.23, "Hartree–Fock": 75.48, "MP2": 70.63, "CCSD(T)": 70.95, "ZBL": 53.01, "Kr–C": 60.83, "Molière": 83.73}, {"distance_Å": 1.2, "r²SCAN": 50.61, "LDA": 47.92, "PBE0": 50.58, "ωB97M-V": 51.01, "Hartree–Fock": 55.94, "MP2": 51.34, "CCSD(T)": 51.65, "ZBL": 37.03, "Kr–C": 42.58, "Molière": 58.51}, {"distance_Å": 1.3, "r²SCAN": 36.76, "LDA": 34.47, "PBE0": 36.73, "ωB97M-V": 37.09, "Hartree–Fock": 41.38, "MP2": 37.4, "CCSD(T)": 37.7, "ZBL": 26.26, "Kr–C": 30.16, "Molière": 41.18}, {"distance_Å": 1.4, "r²SCAN": 26.85, "LDA": 24.88, "PBE0": 26.81, "ωB97M-V": 27.09, "Hartree–Fock": 30.76, "MP2": 27.39, "CCSD(T)": 27.65, "ZBL": 18.88, "Kr–C": 21.57, "Molière": 29.15}, {"distance_Å": 1.5, "r²SCAN": 19.59, "LDA": 17.88, "PBE0": 19.53, "ωB97M-V": 19.73, "Hartree–Fock": 22.81, "MP2": 20.01, "CCSD(T)": 20.2, "ZBL": 13.75, "Kr–C": 15.55, "Molière": 20.74}, {"distance_Å": 1.6, "r²SCAN": 14.23, "LDA": 12.77, "PBE0": 14.17, "ωB97M-V": 14.28, "Hartree–Fock": 16.85, "MP2": 14.53, "CCSD(T)": 14.65, "ZBL": 10.13, "Kr–C": 11.28, "Molière": 14.83}, {"distance_Å": 1.8, "r²SCAN": 7.467, "LDA": 6.393, "PBE0": 7.407, "ωB97M-V": 7.385, "Hartree–Fock": 9.213, "MP2": 7.552, "CCSD(T)": 7.592, "ZBL": 5.681, "Kr–C": 6.024, "Molière": 7.662}, {"distance_Å": 2.0, "r²SCAN": 3.966, "LDA": 3.165, "PBE0": 3.909, "ωB97M-V": 3.81, "Hartree–Fock": 5.209, "MP2": 3.934, "CCSD(T)": 3.918, "ZBL": 3.307, "Kr–C": 3.268, "Molière": 4.008}, {"distance_Å": 2.2, "r²SCAN": 2.175, "LDA": 1.549, "PBE0": 2.115, "ωB97M-V": 1.974, "Hartree–Fock": 3.125, "MP2": 2.09, "CCSD(T)": 2.039, "ZBL": 1.987, "Kr–C": 1.794, "Molière": 2.118}, {"distance_Å": 2.4, "r²SCAN": 1.226, "LDA": 0.702, "PBE0": 1.156, "ωB97M-V": 0.998, "Hartree–Fock": 2.008, "MP2": 1.124, "CCSD(T)": 1.049, "ZBL": 1.226, "Kr–C": 0.994, "Molière": 1.129}, {"distance_Å": 2.6, "r²SCAN": 0.679, "LDA": 0.207, "PBE0": 0.592, "ωB97M-V": 0.43, "Hartree–Fock": 1.366, "MP2": 0.573, "CCSD(T)": 0.485, "ZBL": 0.772, "Kr–C": 0.555, "Molière": 0.606}, {"distance_Å": 2.8, "r²SCAN": 0.325, "LDA": -0.119, "PBE0": 0.22, "ωB97M-V": 0.058, "Hartree–Fock": 0.957, "MP2": 0.222, "CCSD(T)": 0.126, "ZBL": 0.495, "Kr–C": 0.311, "Molière": 0.327}, {"distance_Å": 3.0, "r²SCAN": 0.078, "LDA": -0.346, "PBE0": -0.044, "ωB97M-V": -0.205, "Hartree–Fock": 0.67, "MP2": -0.021, "CCSD(T)": -0.122, "ZBL": 0.322, "Kr–C": 0.176, "Molière": 0.177}, {"distance_Å": 3.25, "r²SCAN": -0.139, "LDA": -0.533, "PBE0": -0.272, "ωB97M-V": -0.429, "Hartree–Fock": 0.411, "MP2": -0.224, "CCSD(T)": -0.332, "ZBL": 0.19, "Kr–C": 0.087, "Molière": 0.083}], "closest_approach": {"about": "The turning point of a head-on collision with that energy in the centre-of-mass frame, by interpolating each method's energies.", "values": [{"energy_eV": 1, "distance_Å": {"r²SCAN": 2.471, "LDA": 2.316, "PBE0": 2.446, "ωB97M-V": 2.399, "Hartree–Fock": 2.775, "MP2": 2.437, "CCSD(T)": 2.414, "ZBL": 2.487, "Kr–C": 2.398, "Molière": 2.439}, "formulas'_errors_in_%_of_r²SCAN's_distance": {"ZBL": 0.6, "Kr–C": -3.0, "Molière": -1.3}, "of_the_methods_but_Hartree–Fock": {"spread_in_%_of_r²SCAN's_distance": 6.3, "against_ZBL": "all stop the atoms closer together"}}, {"energy_eV": 3, "distance_Å": {"r²SCAN": 2.092, "LDA": 2.015, "PBE0": 2.085, "ωB97M-V": 2.073, "Hartree–Fock": 2.217, "MP2": 2.085, "CCSD(T)": 2.082, "ZBL": 2.037, "Kr–C": 2.028, "Molière": 2.091}, "formulas'_errors_in_%_of_r²SCAN's_distance": {"ZBL": -2.6, "Kr–C": -3.0, "Molière": -0.1}, "of_the_methods_but_Hartree–Fock": {"spread_in_%_of_r²SCAN's_distance": 3.7, "against_ZBL": "they disagree on the sign"}}, {"energy_eV": 10, "distance_Å": {"r²SCAN": 1.709, "LDA": 1.671, "PBE0": 1.707, "ωB97M-V": 1.708, "Hartree–Fock": 1.772, "MP2": 1.714, "CCSD(T)": 1.716, "ZBL": 1.604, "Kr–C": 1.638, "Molière": 1.719}, "formulas'_errors_in_%_of_r²SCAN's_distance": {"ZBL": -6.1, "Kr–C": -4.2, "Molière": 0.6}, "of_the_methods_but_Hartree–Fock": {"spread_in_%_of_r²SCAN's_distance": 2.6, "against_ZBL": "all stop the atoms farther apart"}}, {"energy_eV": 30, "distance_Å": {"r²SCAN": 1.365, "LDA": 1.343, "PBE0": 1.364, "ωB97M-V": 1.368, "Hartree–Fock": 1.408, "MP2": 1.371, "CCSD(T)": 1.374, "ZBL": 1.261, "Kr–C": 1.302, "Molière": 1.392}, "formulas'_errors_in_%_of_r²SCAN's_distance": {"ZBL": -7.6, "Kr–C": -4.6, "Molière": 2.0}, "of_the_methods_but_Hartree–Fock": {"spread_in_%_of_r²SCAN's_distance": 2.3, "against_ZBL": "all stop the atoms farther apart"}}, {"energy_eV": 100, "distance_Å": {"r²SCAN": 0.989, "LDA": 0.98, "PBE0": 0.99, "ωB97M-V": 0.992, "Hartree–Fock": 1.006, "MP2": 0.992, "CCSD(T)": 0.994, "ZBL": 0.934, "Kr–C": 0.967, "Molière": 1.051}, "formulas'_errors_in_%_of_r²SCAN's_distance": {"ZBL": -5.5, "Kr–C": -2.2, "Molière": 6.3}, "of_the_methods_but_Hartree–Fock": {"spread_in_%_of_r²SCAN's_distance": 1.4, "against_ZBL": "all stop the atoms farther apart"}}, {"energy_eV": 300, "distance_Å": {"r²SCAN": 0.728, "LDA": 0.724, "PBE0": 0.728, "ωB97M-V": 0.729, "Hartree–Fock": 0.734, "MP2": 0.728, "CCSD(T)": 0.729, "ZBL": 0.68, "Kr–C": 0.705, "Molière": 0.765}, "formulas'_errors_in_%_of_r²SCAN's_distance": {"ZBL": -6.5, "Kr–C": -3.2, "Molière": 5.1}, "of_the_methods_but_Hartree–Fock": {"spread_in_%_of_r²SCAN's_distance": 0.7, "against_ZBL": "all stop the atoms farther apart"}}, {"energy_eV": 1000, "distance_Å": {"r²SCAN": 0.4686, "LDA": 0.4673, "PBE0": 0.4686, "ωB97M-V": 0.4689, "Hartree–Fock": 0.47, "MP2": 0.4687, "CCSD(T)": 0.4689, "ZBL": 0.454, "Kr–C": 0.4699, "Molière": 0.4923}, "formulas'_errors_in_%_of_r²SCAN's_distance": {"ZBL": -3.1, "Kr–C": 0.3, "Molière": 5.1}, "of_the_methods_but_Hartree–Fock": {"spread_in_%_of_r²SCAN's_distance": 0.3, "against_ZBL": "all stop the atoms farther apart"}}, {"energy_eV": 3000, "distance_Å": {"r²SCAN": 0.3037, "LDA": 0.3031, "PBE0": 0.3036, "ωB97M-V": 0.3038, "Hartree–Fock": 0.3042, "MP2": 0.3038, "CCSD(T)": 0.3039, "ZBL": 0.2946, "Kr–C": 0.3021, "Molière": 0.3026}, "formulas'_errors_in_%_of_r²SCAN's_distance": {"ZBL": -3.0, "Kr–C": -0.5, "Molière": -0.4}, "of_the_methods_but_Hartree–Fock": {"spread_in_%_of_r²SCAN's_distance": 0.2, "against_ZBL": "all stop the atoms farther apart"}}]}, "momentum_transfer_cross_section": {"about": "The classical scattering integral of 1 − cos θ over the impact area, at that energy in the centre-of-mass frame, by our own quadrature. A calculated curve counts only where it's positive, so the pair's attraction is left out. The nuclear stopping is the energy that the moving atom loses to one at rest, integrated over the impact area, and so is that area times half its loss in a head-on collision. It's for the elements' mean masses, and leaves out electronic stopping.", "values": [{"energy_eV": 100, "area_Å²": {"r²SCAN": 3.83, "LDA": 3.74, "PBE0": 3.83, "ωB97M-V": 3.86, "Hartree–Fock": 4.02, "MP2": 3.87, "CCSD(T)": 3.88, "ZBL": 3.31, "Kr–C": 3.56, "Molière": 4.17}, "formulas'_errors_in_%_of_r²SCAN's_area": {"ZBL": -13.5, "Kr–C": -7.1, "Molière": 8.8}, "nuclear_stopping": {"K on K": {"energy_in_the_laboratory_eV": 200, "eV_Å²": {"r²SCAN": 383.0, "ZBL": 331.0}}}}, {"energy_eV": 300, "area_Å²": {"r²SCAN": 2.07, "LDA": 2.05, "PBE0": 2.08, "ωB97M-V": 2.08, "Hartree–Fock": 2.12, "MP2": 2.08, "CCSD(T)": 2.09, "ZBL": 1.82, "Kr–C": 1.96, "Molière": 2.33}, "formulas'_errors_in_%_of_r²SCAN's_area": {"ZBL": -12.0, "Kr–C": -5.5, "Molière": 12.2}, "nuclear_stopping": {"K on K": {"energy_in_the_laboratory_eV": 600, "eV_Å²": {"r²SCAN": 622.0, "ZBL": 547.0}}}}, {"energy_eV": 1000, "area_Å²": {"r²SCAN": 0.938, "LDA": 0.932, "PBE0": 0.938, "ωB97M-V": 0.94, "Hartree–Fock": 0.946, "MP2": 0.939, "CCSD(T)": 0.94, "ZBL": 0.855, "Kr–C": 0.918, "Molière": 1.05}, "formulas'_errors_in_%_of_r²SCAN's_area": {"ZBL": -8.9, "Kr–C": -2.1, "Molière": 11.7}, "nuclear_stopping": {"K on K": {"energy_in_the_laboratory_eV": 2000, "eV_Å²": {"r²SCAN": 938.0, "ZBL": 855.0}}}}, {"energy_eV": 3000, "area_Å²": {"r²SCAN": 0.406, "LDA": 0.405, "PBE0": 0.406, "ωB97M-V": 0.407, "Hartree–Fock": 0.408, "MP2": 0.407, "CCSD(T)": 0.407, "ZBL": 0.383, "Kr–C": 0.407, "Molière": 0.428}, "formulas'_errors_in_%_of_r²SCAN's_area": {"ZBL": -5.8, "Kr–C": 0.2, "Molière": 5.4}, "nuclear_stopping": {"K on K": {"energy_in_the_laboratory_eV": 6000, "eV_Å²": {"r²SCAN": 1220.0, "ZBL": 1150.0}}}}]}, "electronic_states": {"about": "In r²SCAN. The screening is the energy as a share of the bare nuclei's repulsion. The spin is the excess of electrons with one spin over those with the other, or 2S. Where S² is well over S(S + 1), the determinant mixes several spin states, and its spin needn't be the true ground state's. Other methods' spins are given where their lowest configuration's differs. A dipole is positive if the second atom's end is. The next configuration's energy is over the lowest's, and is given only where one that was run lies within 1 eV. It has to differ in its numbers of σ, π, δ or φ electrons, or of doubly filled orbitals.", "values": [{"distance_Å": 0.2, "screening": 0.274, "electrons": "17 σ, 17 π, 4 δ", "spin": 2, "S²": 2.4, "highest_filled_level_eV": -4.77, "spin_in_other_methods": {"LDA": 0, "Hartree–Fock": 4, "MP2": 4, "CCSD(T)": 4}, "next_configuration_eV": 0.03, "starts_tried": 16}, {"distance_Å": 0.25, "screening": 0.22, "electrons": "17 σ, 17 π, 4 δ", "spin": 2, "S²": 2.0, "highest_filled_level_eV": -3.81, "spin_in_other_methods": {"LDA": 0, "ωB97M-V": 0, "MP2": 0, "CCSD(T)": 0}, "next_configuration_eV": 0.21, "starts_tried": 13}, {"distance_Å": 0.3, "screening": 0.178, "electrons": "19 σ, 15 π, 4 δ", "spin": 2, "S²": 2.0, "highest_filled_level_eV": -3.08, "next_configuration_eV": 0.35, "starts_tried": 19}, {"distance_Å": 0.35, "screening": 0.143, "electrons": "18 σ, 16 π, 4 δ", "spin": 0, "S²": 0.0, "highest_filled_level_eV": -1.75, "spin_in_other_methods": {"Hartree–Fock": 2}, "next_configuration_eV": 0.75, "starts_tried": 11}, {"distance_Å": 0.4, "screening": 0.116, "electrons": "18 σ, 16 π, 4 δ", "spin": 0, "S²": 0.0, "highest_filled_level_eV": -2.17, "starts_tried": 10}, {"distance_Å": 0.45, "screening": 0.0963, "electrons": "18 σ, 16 π, 4 δ", "spin": 0, "S²": 0.0, "highest_filled_level_eV": -2.66, "starts_tried": 10}, {"distance_Å": 0.5, "screening": 0.081, "electrons": "18 σ, 16 π, 4 δ", "spin": 0, "S²": 1.52, "highest_filled_level_eV": -4.07, "next_configuration_eV": 0.61, "starts_tried": 14}, {"distance_Å": 0.6, "screening": 0.0596, "electrons": "18 σ, 16 π, 4 δ", "spin": 0, "S²": 1.81, "highest_filled_level_eV": -5.68, "next_configuration_eV": 0.97, "starts_tried": 15}, {"distance_Å": 0.7, "screening": 0.0455, "electrons": "18 σ, 16 π, 4 δ", "spin": 0, "S²": 0.0, "highest_filled_level_eV": -4.29, "spin_in_other_methods": {"Hartree–Fock": 4}, "next_configuration_eV": 0.31, "starts_tried": 20}, {"distance_Å": 0.8, "screening": 0.0336, "electrons": "18 σ, 18 π, 2 δ", "spin": 4, "S²": 6.0, "highest_filled_level_eV": -4.45, "next_configuration_eV": 0.78, "starts_tried": 20}, {"distance_Å": 0.9, "screening": 0.0245, "electrons": "19 σ, 17 π, 2 δ", "spin": 4, "S²": 6.0, "highest_filled_level_eV": -3.47, "next_configuration_eV": 0.35, "starts_tried": 25}, {"distance_Å": 1.0, "screening": 0.0185, "electrons": "20 σ, 17 π, 1 δ", "spin": 2, "S²": 2.35, "highest_filled_level_eV": -3.18, "spin_in_other_methods": {"Hartree–Fock": 4}, "next_configuration_eV": 0.1, "starts_tried": 25}, {"distance_Å": 1.1, "screening": 0.0147, "electrons": "21 σ, 16 π, 1 δ", "spin": 2, "S²": 2.03, "highest_filled_level_eV": -2.7, "spin_in_other_methods": {"Hartree–Fock": 0}, "next_configuration_eV": 0.13, "starts_tried": 24}, {"distance_Å": 1.2, "screening": 0.0117, "electrons": "22 σ, 16 π", "spin": 0, "S²": 0.0, "highest_filled_level_eV": -3.22, "starts_tried": 15}, {"distance_Å": 1.3, "screening": 0.00919, "electrons": "22 σ, 16 π", "spin": 0, "S²": 0.0, "highest_filled_level_eV": -3.15, "starts_tried": 12}, {"distance_Å": 1.4, "screening": 0.00723, "electrons": "22 σ, 16 π", "spin": 0, "S²": 0.0, "highest_filled_level_eV": -2.99, "starts_tried": 12}, {"distance_Å": 1.5, "screening": 0.00565, "electrons": "22 σ, 16 π", "spin": 0, "S²": 0.0, "highest_filled_level_eV": -2.92, "starts_tried": 12}, {"distance_Å": 1.6, "screening": 0.00438, "electrons": "22 σ, 16 π", "spin": 0, "S²": 0.0, "highest_filled_level_eV": -2.89, "starts_tried": 12}, {"distance_Å": 1.8, "screening": 0.00259, "electrons": "22 σ, 16 π", "spin": 0, "S²": 0.0, "highest_filled_level_eV": -2.87, "starts_tried": 12}, {"distance_Å": 2.0, "screening": 0.00153, "electrons": "22 σ, 16 π", "spin": 0, "S²": 0.0, "highest_filled_level_eV": -2.88, "starts_tried": 12}, {"distance_Å": 2.2, "screening": 0.00092, "electrons": "22 σ, 16 π", "spin": 0, "S²": 0.0, "highest_filled_level_eV": -2.88, "next_configuration_eV": 0.9, "starts_tried": 12}, {"distance_Å": 2.4, "screening": 0.000566, "electrons": "22 σ, 16 π", "spin": 0, "S²": 0.0, "highest_filled_level_eV": -2.86, "next_configuration_eV": 0.83, "starts_tried": 12}, {"distance_Å": 2.6, "screening": 0.00034, "electrons": "22 σ, 16 π", "spin": 0, "S²": 0.0, "highest_filled_level_eV": -2.83, "next_configuration_eV": 0.79, "starts_tried": 12}, {"distance_Å": 2.8, "screening": 0.000175, "electrons": "22 σ, 16 π", "spin": 0, "S²": 0.0, "highest_filled_level_eV": -2.79, "next_configuration_eV": 0.76, "starts_tried": 12}, {"distance_Å": 3.0, "screening": 4.47e-05, "electrons": "22 σ, 16 π", "spin": 0, "S²": 0.0, "highest_filled_level_eV": -2.75, "next_configuration_eV": 0.73, "starts_tried": 12}, {"distance_Å": 3.25, "screening": -8.72e-05, "electrons": "22 σ, 16 π", "spin": 0, "S²": 0.0, "highest_filled_level_eV": -2.69, "next_configuration_eV": 0.68, "starts_tried": 12}]}, "convergence_with_the_basis": [{"distance_Å": 0.3, "r²SCAN_eV": {"double_zeta": 3112.4, "triple_zeta": 3086.3, "quadruple_zeta": 3084.1}, "triple_over_quadruple_in_%": 0.1}, {"distance_Å": 0.7, "r²SCAN_eV": {"double_zeta": 347.2, "triple_zeta": 338.2, "quadruple_zeta": 338.0}, "triple_over_quadruple_in_%": 0.1}, {"distance_Å": 1.4, "r²SCAN_eV": {"double_zeta": 27.48, "triple_zeta": 26.85, "quadruple_zeta": 26.75}, "triple_over_quadruple_in_%": 0.4}, {"distance_Å": 2.2, "r²SCAN_eV": {"double_zeta": 2.22, "triple_zeta": 2.175, "quadruple_zeta": 2.169}, "triple_over_quadruple_in_%": 0.3}], "against_VASP": {"about": "How close VASP's PAW files can come. These are other runs than those above: r²SCAN without spin and with Fermi smearing of 0.3 eV, for the pair and its atoms, so that both codes treat spin and occupations alike. The values are free energies. VASP had its PBE-made files, a cubic box of 11 Å and the stated cutoff. Its error is against PySCF with all electrons, and includes those of its frozen cores, its overlapping spheres, its cutoff and its box, and that of PySCF's basis. The box's reached 3.5% in tests with Cs, at 3 eV. VASP's error is given as a percentage only where the all-electron repulsion is over 3 eV. A null is a run that didn't converge or finish, as VASP's may not where its spheres overlap far.", "values": [{"distance_Å": 0.8, "all_electrons_eV": 219.4, "VASP_eV": {"K_pv at 400 eV": 264.6, "K_sv at 400 eV": 178.0, "K_sv_GW at 900 eV": 217.7}, "error_in_%": {"K_pv at 400 eV": 20.6, "K_sv at 400 eV": -18.9, "K_sv_GW at 900 eV": -0.8}}, {"distance_Å": 0.9, "all_electrons_eV": 142.6, "VASP_eV": {"K_pv at 400 eV": 192.3, "K_sv at 400 eV": 101.2, "K_sv_GW at 900 eV": 149.4}, "error_in_%": {"K_pv at 400 eV": 34.9, "K_sv at 400 eV": -29.0, "K_sv_GW at 900 eV": 4.8}}, {"distance_Å": 1.0, "all_electrons_eV": 96.1, "VASP_eV": {"K_pv at 400 eV": 141.3, "K_sv at 400 eV": 64.43, "K_sv_GW at 900 eV": 104.8}, "error_in_%": {"K_pv at 400 eV": 47.1, "K_sv at 400 eV": -33.0, "K_sv_GW at 900 eV": 9.1}}, {"distance_Å": 1.1, "all_electrons_eV": 69.24, "VASP_eV": {"K_pv at 400 eV": 104.9, "K_sv at 400 eV": 58.47, "K_sv_GW at 900 eV": 75.4}, "error_in_%": {"K_pv at 400 eV": 51.5, "K_sv at 400 eV": -15.6, "K_sv_GW at 900 eV": 8.9}}, {"distance_Å": 1.2, "all_electrons_eV": 50.78, "VASP_eV": {"K_pv at 400 eV": 77.91, "K_sv at 400 eV": 57.6, "K_sv_GW at 900 eV": 54.49}, "error_in_%": {"K_pv at 400 eV": 53.4, "K_sv at 400 eV": 13.4, "K_sv_GW at 900 eV": 7.3}}, {"distance_Å": 1.3, "all_electrons_eV": 36.98, "VASP_eV": {"K_pv at 400 eV": 57.17, "K_sv at 400 eV": 45.58, "K_sv_GW at 900 eV": 39.12}, "error_in_%": {"K_pv at 400 eV": 54.6, "K_sv at 400 eV": 23.2, "K_sv_GW at 900 eV": 5.8}}, {"distance_Å": 1.4, "all_electrons_eV": 27.07, "VASP_eV": {"K_pv at 400 eV": 41.25, "K_sv at 400 eV": 33.18, "K_sv_GW at 900 eV": 28.06}, "error_in_%": {"K_pv at 400 eV": 52.4, "K_sv at 400 eV": 22.6, "K_sv_GW at 900 eV": 3.6}}, {"distance_Å": 1.5, "all_electrons_eV": 19.81, "VASP_eV": {"K_pv at 400 eV": 29.34, "K_sv at 400 eV": 23.52, "K_sv_GW at 900 eV": 20.16}, "error_in_%": {"K_pv at 400 eV": 48.1, "K_sv at 400 eV": 18.8, "K_sv_GW at 900 eV": 1.8}}, {"distance_Å": 1.6, "all_electrons_eV": 14.45, "VASP_eV": {"K_pv at 400 eV": 20.67, "K_sv at 400 eV": 16.57, "K_sv_GW at 900 eV": 14.52}, "error_in_%": {"K_pv at 400 eV": 43.1, "K_sv at 400 eV": 14.7, "K_sv_GW at 900 eV": 0.5}}, {"distance_Å": 1.8, "all_electrons_eV": 7.666, "VASP_eV": {"K_pv at 400 eV": 10.17, "K_sv at 400 eV": 8.368, "K_sv_GW at 900 eV": 7.654}, "error_in_%": {"K_pv at 400 eV": 32.7, "K_sv at 400 eV": 9.2, "K_sv_GW at 900 eV": -0.2}}, {"distance_Å": 2.0, "all_electrons_eV": 4.141, "VASP_eV": {"K_pv at 400 eV": 5.13, "K_sv at 400 eV": 4.413, "K_sv_GW at 900 eV": 4.16}, "error_in_%": {"K_pv at 400 eV": 23.9, "K_sv at 400 eV": 6.6, "K_sv_GW at 900 eV": 0.5}}]}, "run_times": ["a free atom's levels in PySCF, in r²SCAN and then Hartree–Fock, to choose its frozen core (1 atoms): 3 s on 16 vCPUs (AMD EPYC).", "all-electron runs of a free atom in PySCF: a search of its configurations in r²SCAN, and then LDA, PBE0, ωB97M-V, Hartree–Fock, MP2 and CCSD(T) (1 atoms): 16 s on 16 vCPUs (AMD EPYC).", "all-electron runs of the pair at each distance in PySCF: a search of its configurations in r²SCAN, and then LDA, PBE0, ωB97M-V, Hartree–Fock, MP2 and CCSD(T) (2 atoms): 1,935 s on 16 vCPUs (AMD EPYC).", "a search of the pair's configurations, in all-electron Hartree–Fock in PySCF (2 atoms): 199 s on 16 vCPUs (AMD EPYC).", "all-electron r²SCAN single points without spin in PySCF, of the pair and its atoms (2 atoms): 44 s on 16 vCPUs (AMD EPYC)."]}